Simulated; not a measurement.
{"formula": "YPO4", "space_group": "I4_1/amd", "property": "relaxed structure and ground state", "method": {"name": "B3LYP", "program": "dft", "in_general": "The crystal is relaxed with density functional theory in a plane-wave PAW code, using B3LYP, a hybrid functional that was fitted to molecules, with a fifth of exact exchange, with spin. DFT starts from a learned potential's guess (PET-MAD or PET-OMat) where that lies near the starting structure, and from the starting structure too where the guess goes far. A few collinear magnetic orders are tried wherever a moment survives, and the relaxation keeps the starting symmetry unless such an order lowers it. All this is at 0 K, for perfectly ordered crystals, without zero-point energy, spin–orbit coupling, a Hubbard U or long-range dispersion forces. Here r²SCAN relaxes each crystal first and searches its magnetic orders. B3LYP then relaxes it again on a coarser k-mesh, and its energy is corrected to the usual mesh by the change that r²SCAN shows between the two. In HSE06, where we tested it, that leaves an error of about 2 meV per atom in an insulator, and up to 20 in a metal. Where both functionals give a crystal no moments and a gap of over 0.15 eV, and r²SCAN shows that the coarser mesh displaces its structure, that is corrected in the same way."}, "values": {"volume_Å3_per_atom": 12.21, "density_g_per_cm3": 4.17, "formation_energy_eV_per_atom": -3.278, "band_gap_eV": 8.0, "least_direct_gap_eV": 8.19, "magnetic_order": "none"}, "structure": {"origin_choice": 2, "cell": {"a": 6.956, "c": 6.059}, "sites": [["Y", "4a", 0, 0.75, 0.125], ["P", "4b", 0, 0.25, 0.375], ["O", "16h", 0, 0.0768, 0.2159]], "relaxed_in": "B3LYP", "starting_structure": "a measured one from the Crystallography Open Database", "before_relaxation": {"space_group": "I4_1/amd", "origin_choice": 2, "cell": {"a": 6.882, "c": 6.018}, "sites": [["Y", "4a", 0, 0.75, 0.125], ["P", "4b", 0, 0.25, 0.375], ["O", "16h", 0, 0.0749, 0.2147]]}}, "measured": ["Measured at an unlisted temperature: a = 6.882 Å and c = 6.018 Å (Milligan et al., Inorganica Chimica Acta 60, 39, 1982; COD 1530427). The relaxed volume is 2.9% larger. In the measured cell, the relaxed fractional coordinates put every atom within 0.02 Å of its measured place."], "notes_on_the_results": {"notes": ["Relaxed YPO₄: space group I4_1/amd, 12 atoms in the primitive cell, 12.21 Å³ per atom, 4.17 g/cm³", "Neighbours: Y has 8 O (4 at 2.34 and 4 at 2.39 Å) [distorted YO₈ triangular dodecahedron]. P has 4 O at 1.54 Å. O has 1 P at 1.54 Å and 2 Y at 2.34 and 2.39 Å. The shortest Y–Y distance is 3.79 Å.", "Formation energy: −3.278 eV per atom, from hcp Y (space group P6_3/mmc, antiferromagnetic in the lowest state that our search found in B3LYP, unlike the real metal), black P (space group Cmce; measured enthalpies usually start from red P or else from white P, which lies higher) and O₂ molecules.", "Magnetism: no moments.", "r²SCAN had relaxed the crystal to 11.97 Å³ per atom.", "Band gap (B3LYP): 8.00 eV, indirect, from Γ to a point near k = (0.33, 0.33, 0). The least direct gap is 8.19 eV, at a point near k = (0.14, 0.14, 0). On this structure r²SCAN's gap is 6.47 eV, and its least direct gap is 6.65 eV. Here k is in the reciprocal axes of the conventional cell."]}, "run_times": {"this_calculation": ["r²SCAN single point, 4 runs (12 atoms): from 4 s (3×3×3 k-mesh) to 6 s (256 k-points) on 4 vCPUs (AMD EPYC), summing to 21 s.", "r²SCAN relaxation (12 atoms, 4×4×4 k-mesh, 5 steps): 7 s on 4 vCPUs (AMD EPYC).", "B3LYP relaxation (12 atoms, 3×3×3 k-mesh, 6 steps): 14 s on 16 vCPUs (AMD EPYC).", "r²SCAN single point with band energies, 3 runs (12 atoms, 4×4×4 k-mesh): from 4 s (bands at 32 k-points) to 6 s (bands at 61 k-points) on 4 vCPUs (AMD EPYC), summing to 14 s.", "B3LYP single point with band energies (12 atoms, 32 k-points, bands at 3 k-points): 14 s on 16 vCPUs (AMD EPYC).", "Together these used 10 vCPU-minutes."]}}